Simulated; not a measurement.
{"formula": "K2AgCuF6", "space_group": "Fm-3m", "property": "band gap", "method": {"name": "HSE06, without phonons or spin–orbit coupling", "program": "dft", "known_error": "In our tests on 44 magnetic insulators of 3d metals, HSE06 missed the measured gap, mostly an edge of absorption, by 0.7 eV on average, and was usually too wide."}, "notes": ["Whether the gap is direct is judged in the zone of the magnetic cell, which is twice as large as the crystal's primitive cell and folds its bands.", "HSE06 can hold up moments and open a false gap in a compound of more than divalent copper that is really a metal.", "The remaining notes are on the crystal's structure and ground state.", "A non-collinear magnetic order, of which none was calculated, may be lower.", "r²SCAN can choose the wrong magnetic order, or give one to a crystal that really has none."], "values": {"band_gap_eV": 1.22, "gap_type": "direct", "least_direct_gap_eV": 1.22}, "structure": {"cell": {"a": 8.368}, "sites": [["K", "8c", 0.25, 0.25, 0.25], ["Ag", "4a", 0, 0, 0], ["Cu", "4b", 0.5, 0.5, 0.5], ["F", "24e", 0.2702, 0, 0]], "relaxed_in": "r²SCAN", "starting_structure": "a calculated one from the Open Quantum Materials Database"}, "ground_state": {"method": "r²SCAN", "program": "dft", "energy_above_hull_meV_per_atom": 0, "band_gap_eV": 0.37, "magnetic_order": "antiferromagnetic"}, "run_times": {"this_property": ["HSE06 single point with band energies (20 atoms, 36 k-points, bands at 3 k-points, spin-polarised): 60 s on 16 vCPUs (Intel Xeon)."]}}